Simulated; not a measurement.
{"formula": "Sc4CuAl12", "space_group": "Im-3m", "property": "plasma frequency and Fermi velocity", "method": {"name": "r²SCAN", "program": "The DFT code and BoltzTraP2 26.3.1", "known_error": "In our tests on 28 metals, its plasma frequencies missed the measured ones by 13% in the median and were mostly too high, most of all in the magnets Fe and FeSn, at 1.7 and 2.6 times the measured."}, "notes": ["BoltzTraP2 interpolated the bands from 455 irreducible k-points. The sums over the Fermi surface are at 300 K, without spin–orbit coupling. The plasma frequency is Drude's, unscreened. All electrons are taken to have one mean free path λ, which isn't calculated. Correlations that make electrons heavier are left out."], "structure": {"cell": {"a": 8.331}, "sites": [["Sc", "8c", 0.25, 0.25, 0.25], ["Cu", "2a", 0, 0, 0], ["Al", "12d", 0.25, 0, 0.5], ["Al", "12e", 0.2875, 0, 0]], "relaxed_in": "r²SCAN", "starting_structure": "a calculated one from the Alexandria database"}, "values": {"plasma_frequency_eV": 3.46, "rms_fermi_velocity_1e5_m_per_s": 4.97, "resistivity_times_mean_free_path_1e-16_ohm_m2": 22.1}, "ground_state": {"method": "r²SCAN", "program": "dft", "energy_above_hull_meV_per_atom": 57, "magnetic_order": "none"}, "notes_on_the_results": {"notes": ["On their own k-mesh, these sums have 0.32 states per eV and atom at the Fermi level."]}, "run_times": {"this_property": ["r²SCAN single point with band energies (17 atoms, 6×6×6 k-mesh, bands at 20 k-points): 14 s on 4 vCPUs (AMD EPYC).", "r²SCAN single point with band energies, 8 runs (17 atoms, 6×6×6 k-mesh): from 7 s (bands at 35 k-points) to 20 s (bands at 320 k-points) on 16 vCPUs (AMD EPYC), summing to 1.9 min.", "BoltzTraP2, band interpolation and Boltzmann transport, 5 runs (17 atoms, 7 bands): from 4 s (20 irreducible k-points) to 8 s (455 irreducible k-points) on 4 vCPUs (Intel Xeon), summing to 27 s.", "Together these used 33 vCPU-minutes."]}}